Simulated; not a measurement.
{"formula": "ThNF", "space_group": "R-3m", "property": "point defect", "of": {"defect": "Gd on Th's site"}, "method": {"name": "HSE06 supercell at one k-point, with the atoms held where r²SCAN left them after a search in PBEsol, and corrected for its size, with the 4f electrons of Gd held in the core, as many as Gd³⁺ has", "program": "VASP 6.6.1, with our DFT code for the band gap and the permittivities, and pydefect 0.10.1 for the correction", "known_error": "This sort of defect wasn't checked systematically, but donors' levels deeper than 0.1 eV were 0.3 eV from measured ones on average, and anion vacancies' 0.5 eV; any level at which the 4f shell of Gd gains or loses an electron is missing, and so is any charge that needs one."}, "notes": ["Charges from +1 to −1 were calculated, in a supercell of 66 atoms whose images lie 10.6 Å apart. There, at one mean-value k-point, away from Γ, VASP relaxed eight defect structures with PBEsol, and then, with r²SCAN, the best at each charge that the defect held. A relaxation stops, often at its first step in the second functional, once it is predicted to gain under 4 meV more in the first or 8 meV in the second, and that gain is counted. One that runs out of steps may have up to 50 meV left. The size correction (after Kumagai and Oba) uses a static permittivity of 16 to 20 by axis.", "Only the nearest neighbours are listed, so longer bonds may be left out.", "The remaining notes are on the crystal's structure and ground state.", "The gap in r²SCAN is typically 20 to 30% too narrow, by our tests."], "caution": "Some of these results are doubtful; see the notes after them.", "values": {"host_band_gap_eV": 3.29, "stable_charges": [0, -1], "transition_levels": [{"charges": "0/-1", "above_valence_band_eV": 0.04, "below_conduction_band_eV": 3.24, "kind": "shallow acceptor"}]}, "structure": {"cell": {"a": 4.008, "c": 20.323}, "sites": [["Th", "6c", 0, 0, 0.2387], ["N", "6c", 0, 0, 0.1223], ["F", "6c", 0, 0, 0.3681]], "relaxed_in": "r²SCAN", "starting_structure": "a calculated one from the Materials Project"}, "ground_state": {"method": "r²SCAN", "program": "our DFT code", "energy_above_hull_meV_per_atom": 0, "magnetic_order": "none"}, "notes_on_the_results": {"notes": ["VASP then ran HSE06 on two of the defect's structures and on the perfect cell, with the atoms held. Those are the states that were stable in r²SCAN or might become so, and the hybrid hasn't tested any other charge. The valence-band top is the perfect cell's highest level, moved by r²SCAN's step from its k-point to the true top, and the gap of 3.3 eV is HSE06's by our DFT code. These values leave out spin–orbit coupling, which narrows the ground state's gap by 0.02 eV.", "As the Fermi level rises through the gap, the defect's charge goes from 0 to −1. (0/−1) is shallow: no deeper state of its hole was found, and a hydrogen-like model with a calculated band mass of 1.1 free-electron masses binds it by roughly 0.043 eV. No positive state was found to be stable in the gap.", "Counting from the valence-band top, the study from r²SCAN's energies, in the same gap, has (0/−1) shallow, about 0.043 eV from the valence-band top by a hydrogen-like model.", "At a charge of −1, it has 4 N at 2.35 to 2.40 Å and 4 F at 2.64 to 2.70 Å, where Th had 4 N at 2.38 Å and 4 F at 2.62 Å.", "In HSE06 some of the charge is in a band at a charge of 0, so that state is left out.", "The 4f electrons of Gd are held in the core, so any band edge, level or trapping that they would bring is left out. Much of the conduction-band bottom lies on Th, whose 5f levels r²SCAN misplaces, so the defect's levels are less sure than usual.", "These further numbers aren't settled. A state at a charge of 0 isn't counted, since some of the charge is in a band. If it is counted, then by HSE06's own states, at 0 and −1, (0/−1) lies 0.16 eV above the valence-band top. The energy of so spread a hole depends on the cell. At its one k-point, the perfect crystal's highest filled level lies 0.03 eV below the valence-band top, and the hole gains up to 0.13 eV by exchange with itself.", "A shallow level's depth isn't the hybrid's own, since the model takes its mass and permittivity from the study in r²SCAN. HSE06 often makes so wide a gap too narrow, by a few tenths of an eV or, in the widest, by over 2 eV, so levels may lie further from one edge or both than is given, and one just inside the true gap may be missed."]}, "run_times": {"this_property": ["Our DFT code, r²SCAN single point (6 atoms, 108 k-points): 3 s on 4 vCPUs (AMD EPYC).", "Our DFT code, HSE06 single point with band energies (6 atoms, 108 k-points, bands at 1 k-point): 15 s on 16 vCPUs (Intel Xeon).", "Our DFT code, r²SCAN single point with band energies (6 atoms, 196 k-points, bands at 4 k-points): 8 s on 4 vCPUs (Intel Xeon).", "Our DFT code, r²SCAN DFPT Γ-point phonons, permittivity and Born charges with their ground state (6 atoms, 196 k-points, further k-points of its own for the field's response): 20 s on 16 vCPUs (Intel Xeon).", "pydefect, finite-size charge corrections, 9 runs: 2 to 3 s each on 4 vCPUs, summing to 20 s.", "Its runs, timed or not, include those on the perfect crystal, and the semilocal search for the defect's structures."]}}